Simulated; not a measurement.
{"formula": "TiTe3", "space_group": "Cmcm", "property": "electric field gradients and quadrupole couplings", "method": {"name": "r²SCAN+rVV10", "program": "dft", "known_error": "In our tests on 74 crystals, 83 quadrupole couplings of various elements lay typically 10% from the measured ones, and within 25% four times in five, though small ones can be far off."}, "notes": ["The gradients are for atoms at rest. Vzz is the tensor's principal value of largest size. A coupling is the size of eQVzz/h, for the isotope's tabulated quadrupole moment Q (Stone, IAEA, INDC(NDS)-0833, 2021). A site's number counts its element's sites in the structure's order.", "Spin–orbit coupling is left out, which can move the gradients at and beside Te. In our tests it moved some heavy elements' by next to nothing, and Bi's in Bi₂Se₃ by over half."], "caution": "Some of these results are doubtful; see the notes after them.", "values": {"sites": {"Ti": {"Vzz_1e21_V_per_m2": 0.97, "asymmetry": 0.16, "Vzz_axis": "along a", "isotope": "49Ti", "quadrupole_coupling_size_MHz": 5.78, "highest_NQR_line_MHz": 1.23}, "Te1": {"Vzz_1e21_V_per_m2": -10.3, "asymmetry": 0.82}, "Te2": {"Vzz_1e21_V_per_m2": 48.0, "asymmetry": 0.16}}}, "structure": {"cell": {"a": 5.888, "b": 20.017, "c": 3.75}, "sites": [["Ti", "4c", 0, 0.1676, 0.25], ["Te", "4c", 0, 0.7264, 0.25], ["Te", "8g", 0.2367, 0.9125, 0.25]], "relaxed_in": "r²SCAN+rVV10", "starting_structure": "a calculated one from the Alexandria database"}, "ground_state": {"method": "r²SCAN+rVV10", "program": "dft", "energy_above_hull_meV_per_atom": 45, "magnetic_order": "none"}, "notes_on_the_results": {"notes": ["At Te1 and Te2, a coarser mesh of k-points may change the gradient by up to a quarter, or by 0.04 × 10²¹ V/m² where it is small.", "Where the asymmetry is near 1, Vzz's sign and axis say little."]}, "run_times": {"this_property": ["r²SCAN+rVV10 single point with electric field gradients, 2 runs (8 atoms): 15 s (864 k-points) and 23 s (1,728 k-points) on 16 vCPUs (AMD EPYC)."]}}